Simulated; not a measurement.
{"formula": "LaMgAl", "space_group": "P-62m", "property": "Bader charges", "method": {"name": "r²SCAN, with Bader's analysis of the density", "program": "our DFT code", "known_error": "In our tests on over 100 crystals, our DFT code's and VASP's mean charges of an element differed by 0.01 e in the median, and by about 0.3 e at most, in perchlorates, where our DFT code's match a calculation with all the electrons."}, "notes": ["Sites are numbered by element in the order of the structure's list, and are given only where an element's atoms differ by 0.05 e or more.", "A Bader charge is not an oxidation state: in a salt it's usually smaller, and in an alloy it also counts how the atoms share the space.", "Our own script averages the atoms' charges, and gives any maximum of the density on a bond between two like atoms of a non-metal or metalloid to those atoms.", "Electrons between the atoms, as in an electride, count as an atom's unless the density has a maximum there."], "caution": "The crystal's structure or ground state is in some doubt; see the notes after the results.", "values": {"mean_charges_e": {"La": 1.17, "Mg": 1.23, "Al": -2.4}, "charges_of_unlike_sites_e": {"Al1": -2.84, "Al2": -2.19}, "mean_basin_volumes_Å3": {"La": 26.9, "Mg": 10.2, "Al": 43.5}}, "structure": {"cell": {"a": 7.674, "c": 4.742}, "sites": [["La", "3f", 0.429, 0, 0], ["Mg", "3g", 0.7607, 0, 0.5], ["Al", "1a", 0, 0, 0], ["Al", "2d", "1/3", "2/3", 0.5]], "relaxed_in": "r²SCAN", "starting_structure": "a calculated one from the Open Quantum Materials Database"}, "ground_state": {"method": "r²SCAN", "program": "our DFT code", "energy_above_hull_meV_per_atom": 8, "magnetic_order": "none"}, "notes_on_the_results": {"notes": ["The remaining notes are on the crystal's structure and ground state.", "Learned potentials relaxed some other structures of this formula and put them higher, and DFT didn't calculate them, so one may still be lower."]}, "run_times": {"this_property": ["Our DFT code, r²SCAN single point with Bader charges (9 atoms, 539 k-points): 43 s on 4 vCPUs (Intel Xeon)."]}}